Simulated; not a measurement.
{"formula": "Ca8Rh3Pd2", "space_group": "Cmmm", "property": "Bader charges", "method": {"name": "r²SCAN, with Bader's analysis of the density", "program": "our DFT code", "known_error": "In our tests on over 100 crystals, our DFT code's and VASP's mean charges of an element differed by 0.01 e in the median, and by about 0.3 e at most, in perchlorates, where our DFT code's match a calculation with all the electrons."}, "notes": ["Sites are numbered by element in the order of the structure's list, and are given only where an element's atoms differ by 0.05 e or more.", "A Bader charge is not an oxidation state: in a salt it's usually smaller, and in an alloy it also counts how the atoms share the space.", "Our own script averages the atoms' charges, and gives any maximum of the density on a bond between two like atoms of a non-metal or metalloid to those atoms.", "Electrons between the atoms, as in an electride, count as an atom's unless the density has a maximum there."], "values": {"mean_charges_e": {"Ca": 1.24, "Rh": -1.98, "Pd": -2.01}, "charges_of_unlike_sites_e": {"Rh1": -1.49, "Rh2": -2.22}, "mean_basin_volumes_Å3": {"Ca": 16.1, "Rh": 38.0, "Pd": 45.7}}, "structure": {"cell": {"a": 9.789, "b": 13.94, "c": 4.894}, "sites": [["Ca", "4i", 0, 0.1192, 0], ["Ca", "4i", 0, 0.38, 0], ["Ca", "8q", 0.2482, 0.3806, 0.5], ["Rh", "2c", 0.5, 0, 0.5], ["Rh", "4g", 0.2556, 0, 0], ["Pd", "4j", 0, 0.2527, 0.5]], "relaxed_in": "r²SCAN", "starting_structure": "a calculated one from the Alexandria database"}, "ground_state": {"method": "r²SCAN", "program": "our DFT code", "energy_above_hull_meV_per_atom": 75, "magnetic_order": "none"}, "run_times": {"this_property": ["Our DFT code, r²SCAN single point with Bader charges (13 atoms, 250 k-points): 20 s on 16 vCPUs (Intel Xeon)."]}}